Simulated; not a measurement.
{"formula": "K2BeMnCl6", "space_group": "R32", "property": "refractive index and optical absorption", "method": {"name": "r²SCAN+U+rVV10 by independent particles, moved to HSE06's gap, without excitons, local fields, phonons or spin–orbit coupling", "program": "dft", "known_error": "We have no test on magnets, and in our tests on 54 other crystals with direct gaps over 1.2 eV, it missed the refractive index measured below the gap by 3% on average."}, "notes": ["In a magnet one shift for all transitions is crude, and those within an ion's own shell, which colour many such crystals, are missing.", "The onsets share the error of HSE06's gap. We have no test on such salts of divalent manganese, and in our tests on ten ionic halides without moments, to which it gave 4 to 6 eV, HSE06 was 1.1 to 2.6 eV narrower than the measured band gap.", "The remaining notes are on the crystal's structure and ground state.", "In our tests on five chlorides and bromides, the gap in r²SCAN with a U was up to 1.5 eV too narrow.", "r²SCAN+U+rVV10 can choose the wrong magnetic order, or give one to a crystal that really has none."], "caution": "The crystal's structure or ground state is in some doubt; see the notes after the results.", "values": {"refractive_index_at_long_wavelengths": 1.55, "electronic_permittivity": 2.41, "refractive_index_at_589_nm": 1.57, "refractive_index_at_589_nm_by_polarisation": {"across c": 1.6, "along c": 1.52}, "birefringence_at_long_wavelengths": 0.069, "birefringence_at_589_nm": 0.074, "abbe_number": 46, "onset_of_direct_absorption_at_1_per_μm_eV": 5.57, "onset_above_band_gap_eV": 0.61, "onset_of_direct_absorption_at_10_per_μm_eV": 6.59, "direct_absorption_at_589_nm_per_μm": 0, "efficiency_of_an_ideal_solar_cell_0.5_μm_thick_by_direct_absorption_percent": 0.0}, "structure": {"cell": {"a": 7.153, "c": 20.747}, "sites": [["K", "6c", 0, 0, 0.2545], ["Be", "3a", 0, 0, 0], ["Mn", "3b", 0, 0, 0.5], ["Cl", "9d", 0.2698, 0, 0], ["Cl", "9e", 0.6797, 0, 0.5]], "relaxed_in": "r²SCAN+U+rVV10 (U = 1.7 eV on Mn)", "starting_structure": "a calculated one from the Alexandria database"}, "ground_state": {"method": "r²SCAN+U+rVV10", "program": "dft", "energy_above_hull_meV_per_atom": 142, "magnetic_order": "ferromagnetic", "kind_of_order_is_decided_in_this_method": false}, "notes_on_the_results": {"notes": ["Every transition is moved up by 0.89 eV, which makes the least direct gap 5.45 eV, as in HSE06. The band gap in HSE06 is 4.96 eV, and without a phonon or the flip of a spin nothing is absorbed between the two.", "The transition across r²SCAN+U+rVV10's least direct gap, at Γ, is allowed: its Kane energy 2|p|²/m is 1.77 eV, as a mean over polarisations (2.7 across c and 0.00 along c). That is summed over the 2 transitions within about 0.03 eV of the lowest.", "Some polarisation reaches 1 per μm at 5.51 eV, and at 6.00 eV all of them do, a spread of 0.50 eV. By axis, it is first reached at 5.51 eV across c and 6.00 eV along c.", "Up to 12 eV, the mean ε₂, smoothed by 0.1 eV, has peaks of 1.1 at 6.9 eV, 1.3 at 7.5 eV, 3.2 at 8.8 eV and 3.6 at 11.3 eV.", "The remaining notes are on the crystal's structure and ground state.", "The magnetic order is undecided, since the lowest states are too close to rank with confidence. The spins lie 7.2 Å or more apart and hardly couple, so they would be paramagnetic at all but the lowest temperatures.", "The gap depends on the order: in r²SCAN+U+rVV10 and on the same k-points, another state, with opposed spins and no net moment, has a gap that is 0.09 eV wider."]}, "run_times": {"this_property": ["HSE06 single point with band energies (10 atoms, 25 k-points, bands at 3 k-points, spin-polarised): 46 s on 16 vCPUs (Intel Xeon).", "r²SCAN+U+rVV10 single point with independent-particle optics (10 atoms, 162 k-points, 81-point k-mesh for the optics, 100 bands, k·p interpolation between the k-points, spin-polarised): 43 s on 16 vCPUs (Intel Xeon).", "r²SCAN+U+rVV10 single point with independent-particle optics (10 atoms, 162 k-points, 1 k-point for the optics, 35 empty bands, spin-polarised): 50 s on 16 vCPUs (Intel Xeon).", "Together these used 37 vCPU-minutes."]}}